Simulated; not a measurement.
{"formula": "C4H6MnN6O3", "space_group": "P2_1/c", "property": "phonon spectrum", "method": {"name": "harmonic phonons by finite displacements in r²SCAN+rVV10", "program": "The DFT code for the forces and phonopy 4.13 for the interpolation, with our own scripts for the force constants and sums", "known_error": "In our tests of r²SCAN on magnetic insulators, mostly with a U, the highest optical frequency at Γ, without any longitudinal shift, was typically 1% from the measured one and at worst 35% (17 crystals), and the entropy, which lacks the spins' part, up to 22% too low (4)."}, "notes": ["The force constants are from frozen waves at 8 distinct wavevectors, on a superlattice that is at least 14 Å across.", "Its magnetic state has less symmetry than its space group, as has any distortion that comes with it, which can split modes, and where it makes two kinds of one named point, the softer is listed.", "The LO–TO splitting is from Born charges and ε∞ found by perturbation theory with PBEsol+U, on the crystal as relaxed in PBEsol+U, with a U of 3.9 eV on Mn, so the longitudinal modes and the highest frequency are less sure than the rest.", "The sums over the modes are given whether or not the crystal survives to each temperature, and leave out anharmonicity, thermal expansion and the spins' part.", "An instability between the calculated wavevectors could be missed, as could a weak one to a uniform strain.", "The Debye temperature is that of a Debye spectrum with the same mean frequency, and can lie far from the usual one, which rests on the sound waves.", "The dispersion's lines are in the reciprocal axes of the conventional cell, and run from Γ up to the wave that doubles the primitive cell. A point with * is interpolated, which is least sure for the lowest branches, and can make a real mode imaginary. At ζ = 0 the longitudinal modes have their shift for that direction. Only the lowest and the highest modes are listed, and … stands for the rest.", "Wavevectors q are in the reciprocal axes of the conventional cell.", "The remaining notes are on the crystal's structure and ground state.", "Without a U, the gap in r²SCAN+rVV10 of a compound with moments on an open d shell can be several times too narrow.", "r²SCAN+rVV10 can choose the wrong magnetic order, or give one to a crystal that really has none."], "caution": "Some of these results are doubtful; see the notes after them.", "structure": {"cell": {"a": 7.406, "b": 11.062, "c": 12.046, "beta": 118.79}, "sites": [["Mn", "2a", 0, 0, 0], ["Mn", "2d", 0.5, 0, 0.5], ["C", "4e", 0.0696, 0.142, 0.3814], ["C", "4e", 0.1167, 0.1036, 0.7799], ["C", "4e", 0.1441, 0.2415, 0.6521], ["C", "4e", 0.2222, 0.6322, 0.1047], ["O", "4e", 0.339, 0.5422, 0.5885], ["O", "4e", 0.4784, 0.6602, 0.4449], ["O", "4e", 0.3847, 0.6017, 0.8216], ["N", "4e", 0.0448, 0.063, 0.8397], ["N", "4e", 0.1, 0.1709, 0.0907], ["N", "4e", 0.127, 0.6546, 0.1686], ["N", "4e", 0.2001, 0.1408, 0.714], ["N", "4e", 0.2474, 0.134, 0.4187], ["N", "4e", 0.3206, 0.6145, 0.0543], ["H", "4e", 0.3719, 0.6958, 0.3674], ["H", "4e", 0.3775, 0.598, 0.5397], ["H", "4e", 0.2358, 0.5907, 0.7709], ["H", "4e", 0.4015, 0.035, 0.0836], ["H", "4e", 0.5683, 0.0833, 0.7397], ["H", "4e", 0.5713, 0.7274, 0.4885]], "relaxed_in": "r²SCAN+rVV10", "starting_structure": "a measured one from the Crystallography Open Database"}, "values": {"has_imaginary_modes": null, "highest_frequency_cm-1": 3698, "optical_frequencies_at_gamma_cm-1": [44, 49, 49, 52, 56, 57, 64, 64, 65, 67, 69, 74, 75, 79, 82, 84, 88, 88, 89, 93, 94, 95, 101, 103, 106, 109, 112, 112, 113, 120, 123, 124, 125, 127, 131, 134, 136, 138, 139, 140, 141, 142, 148, 148, 149, 152, 153, 154, 160, 160, 161, 164, 164, 164, 165, 176, 178, 180, 182, 182, 186, 187, 192, 194, 202, 203, 203, 203, 210, 214, 215, 219, 222, 222, 225, 227, 228, 233, 237, 240, 240, 242, 255, 256, 263, 267, 269, 269, 273, 276, 281, 287, 300, 304, 320, 330, 332, 337, 357, 363, 365, 366, 367, 372, 377, 423, 424, 429, 430, 509, 509, 510, 511, 515, 516, 516, 517, 521, 522, 523, 526, 528, 528, 529, 530, 542, 542, 543, 544, 544, 545, 547, 549, 551, 554, 555, 555, 576, 577, 619, 632, 641, 646, 646, 653, 670, 672, 672, 673, 677, 678, 678, 679, 697, 701, 711, 727, 767, 775, 783, 799, 888, 892, 909, 910, 933, 935, 940, 941, 976, 977, 977, 978, 978, 981, 981, 986, 1401, 1401, 1402, 1402, 1412, 1415, 1415, 1418, 1608, 1616, 1616, 1618, 1647, 1648, 1649, 1653, 1660, 1662, 1706, 1706, 2206, 2207, 2218, 2223, 2224, 2234, 2236, 2266, 2285, 2288, 2290, 2292, 2302, 2304, 2304, 2308, 3320, 3320, 3331, 3334, 3374, 3380, 3387, 3391, 3506, 3507, 3510, 3510, 3540, 3542, 3544, 3545, 3548, 3548, 3548, 3549, 3691, 3691, 3695, 3696], "frequencies_at_zone_boundary_cm-1": {"q = (0, 1/2, 0)": [28, 28, 36, 36, 46, 46, 50, 50, 64, 64, 65, 65, 71, 71, 76, 76, 81, 81, 88, 88, 90, 90, 92, 93, 96, 96, 103, 104, 111, 111, 115, 115, 119, 119, 121, 121, 130, 130, 133, 133, 135, 135, 138, 138, 147, 147, 150, 150, 152, 152, 156, 156, 163, 163, 168, 168, 171, 171, 174, 174, 178, 179, 183, 183, 190, 190, 195, 195, 204, 204, 215, 215, 216, 216, 220, 220, 225, 225, 228, 228, 233, 233, 241, 241, 246, 246, 260, 260, 270, 270, 276, 276, 278, 278, 294, 294, 312, 312, 332, 332, 346, 346, 366, 366, 370, 370, 373, 373, 424, 424, 430, 430, 509, 509, 510, 510, 516, 516, 517, 517, 521, 522, 525, 525, 528, 528, 531, 531, 542, 542, 544, 544, 546, 546, 546, 547, 552, 552, 554, 554, 577, 577, 626, 626, 644, 644, 651, 651, 671, 671, 672, 673, 678, 678, 679, 679, 696, 696, 720, 720, 778, 778, 795, 795, 889, 889, 910, 910, 934, 934, 942, 942, 977, 977, 977, 977, 979, 979, 984, 984, 1401, 1401, 1402, 1402, 1414, 1414, 1418, 1418, 1611, 1611, 1620, 1620, 1648, 1648, 1651, 1651, 1661, 1661, 1706, 1706, 2206, 2206, 2223, 2223, 2228, 2228, 2260, 2260, 2286, 2286, 2291, 2292, 2304, 2304, 2310, 2310, 3320, 3320, 3334, 3334, 3376, 3376, 3401, 3401, 3507, 3507, 3510, 3510, 3540, 3540, 3546, 3546, 3548, 3548, 3548, 3549, 3691, 3691, 3695, 3696], "q = (0, 0, 1/2)": [32, 32, 38, 38, 48, 48, 56, 56, 57, 57, 67, 67, 72, 72, 74, 74, 82, 82, 84, 84, 88, 88, 94, 94, 102, 102, 107, 107, 108, 108, 111, 111, 114, 114, 122, 122, 129, 129, 132, 132, 139, 139, 141, 141, 146, 146, 148, 148, 153, 153, 160, 160, 162, 162, 163, 163, 172, 172, 178, 178, 182, 182, 184, 184, 193, 193, 197, 197, 200, 200, 210, 210, 214, 214, 219, 219, 224, 224, 231, 231, 233, 233, 244, 244, 252, 252, 258, 258, 269, 269, 278, 278, 278, 278, 292, 292, 307, 307, 328, 328, 355, 355, 361, 361, 370, 370, 376, 376, 426, 426, 428, 428, 508, 508, 511, 511, 516, 516, 516, 516, 523, 523, 524, 524, 528, 528, 530, 530, 542, 542, 543, 543, 545, 545, 549, 549, 552, 552, 555, 555, 576, 576, 625, 625, 645, 645, 649, 649, 671, 671, 672, 672, 678, 678, 678, 678, 700, 700, 719, 719, 770, 770, 794, 794, 889, 889, 911, 911, 933, 933, 949, 949, 977, 977, 977, 977, 979, 979, 984, 984, 1401, 1401, 1402, 1402, 1414, 1414, 1417, 1417, 1611, 1611, 1617, 1617, 1648, 1648, 1652, 1652, 1664, 1664, 1706, 1706, 2206, 2206, 2223, 2223, 2228, 2228, 2260, 2260, 2288, 2288, 2290, 2290, 2303, 2303, 2308, 2308, 3320, 3320, 3334, 3334, 3377, 3377, 3390, 3390, 3508, 3508, 3511, 3511, 3542, 3542, 3545, 3545, 3548, 3548, 3550, 3550, 3693, 3693, 3696, 3696], "q = (0, 1/2, 1/2)": [37, 37, 38, 38, 43, 43, 43, 43, 58, 58, 63, 63, 76, 76, 78, 78, 83, 83, 86, 86, 94, 94, 96, 96, 98, 98, 101, 101, 104, 104, 112, 112, 118, 118, 122, 122, 128, 128, 131, 131, 135, 135, 137, 137, 146, 146, 155, 155, 156, 156, 158, 158, 161, 161, 165, 165, 171, 171, 172, 172, 184, 184, 190, 190, 192, 192, 200, 200, 201, 201, 213, 213, 218, 218, 219, 219, 224, 224, 229, 229, 230, 230, 243, 243, 247, 247, 261, 261, 271, 271, 274, 274, 278, 278, 292, 292, 312, 312, 321, 321, 357, 357, 360, 360, 373, 373, 374, 374, 426, 426, 427, 427, 507, 507, 511, 511, 516, 516, 516, 516, 523, 523, 524, 524, 528, 528, 530, 530, 542, 542, 544, 544, 546, 546, 547, 547, 553, 553, 554, 554, 577, 577, 626, 626, 644, 644, 650, 650, 671, 671, 672, 672, 678, 678, 679, 679, 697, 697, 718, 718, 784, 784, 786, 786, 890, 890, 910, 910, 934, 934, 946, 946, 977, 977, 977, 977, 981, 981, 982, 982, 1401, 1401, 1402, 1402, 1415, 1415, 1416, 1416, 1610, 1610, 1618, 1618, 1649, 1649, 1650, 1650, 1663, 1663, 1706, 1706, 2206, 2206, 2224, 2224, 2232, 2232, 2254, 2254, 2287, 2287, 2290, 2290, 2303, 2303, 2310, 2310, 3320, 3320, 3334, 3334, 3376, 3376, 3396, 3396, 3508, 3508, 3511, 3511, 3542, 3542, 3546, 3546, 3548, 3548, 3548, 3548, 3694, 3694, 3694, 3694], "q = (1/2, 1/2, 1/2)": [37, 37, 43, 43, 50, 50, 52, 52, 59, 59, 66, 66, 75, 75, 76, 76, 84, 84, 91, 91, 91, 91, 99, 99, 104, 104, 111, 111, 114, 114, 117, 117, 123, 123, 125, 125, 134, 134, 137, 137, 138, 138, 143, 143, 145, 145, 150, 150, 153, 153, 159, 159, 164, 164, 165, 165, 174, 174, 177, 177, 185, 185, 187, 187, 191, 191, 194, 194, 195, 195, 198, 198, 210, 210, 214, 214, 222, 222, 228, 228, 229, 229, 240, 240, 250, 250, 265, 265, 270, 270, 273, 273, 278, 278, 291, 291, 309, 309, 324, 324, 354, 354, 360, 360, 371, 371, 375, 375, 426, 426, 429, 429, 510, 510, 511, 511, 516, 516, 517, 517, 522, 522, 523, 523, 529, 529, 529, 529, 542, 542, 543, 543, 548, 548, 548, 548, 553, 553, 554, 554, 576, 576, 625, 625, 648, 648, 649, 649, 671, 671, 673, 673, 677, 677, 678, 678, 700, 700, 718, 718, 776, 776, 793, 793, 889, 889, 909, 909, 933, 933, 939, 939, 972, 972, 974, 974, 980, 980, 983, 983, 1404, 1404, 1407, 1407, 1415, 1415, 1416, 1416, 1611, 1611, 1617, 1617, 1649, 1649, 1650, 1650, 1662, 1662, 1706, 1706, 2219, 2219, 2235, 2235, 2238, 2238, 2265, 2265, 2289, 2289, 2293, 2293, 2303, 2303, 2308, 2308, 3320, 3320, 3339, 3339, 3373, 3373, 3390, 3390, 3509, 3509, 3512, 3512, 3542, 3542, 3545, 3545, 3549, 3549, 3552, 3552, 3693, 3693, 3693, 3693], "q = (1/2, 0, 1/2)": [39, 39, 46, 46, 47, 47, 60, 60, 62, 62, 65, 65, 68, 68, 76, 76, 82, 82, 88, 88, 94, 94, 100, 100, 105, 105, 112, 112, 113, 113, 118, 118, 121, 121, 127, 127, 132, 132, 138, 138, 138, 138, 145, 145, 148, 148, 152, 152, 154, 154, 155, 155, 159, 159, 166, 166, 176, 176, 177, 177, 182, 182, 184, 184, 188, 188, 196, 196, 197, 197, 199, 199, 208, 208, 214, 214, 223, 223, 225, 225, 228, 228, 243, 243, 248, 248, 265, 265, 273, 273, 276, 276, 279, 279, 289, 289, 307, 307, 327, 327, 351, 351, 362, 362, 370, 370, 376, 376, 426, 426, 430, 430, 510, 510, 511, 511, 516, 516, 516, 516, 522, 522, 523, 523, 528, 528, 529, 529, 541, 541, 544, 544, 547, 547, 548, 548, 553, 553, 556, 556, 575, 575, 625, 625, 648, 648, 651, 651, 671, 671, 673, 673, 677, 677, 678, 678, 702, 702, 720, 720, 771, 771, 793, 793, 888, 888, 910, 910, 933, 933, 940, 940, 973, 973, 974, 974, 980, 980, 983, 983, 1404, 1404, 1408, 1408, 1414, 1414, 1417, 1417, 1611, 1611, 1617, 1617, 1649, 1649, 1651, 1651, 1662, 1662, 1706, 1706, 2218, 2218, 2227, 2227, 2244, 2244, 2269, 2269, 2288, 2288, 2296, 2296, 2304, 2304, 2306, 2306, 3320, 3320, 3339, 3339, 3374, 3374, 3389, 3389, 3509, 3509, 3512, 3512, 3542, 3542, 3545, 3545, 3548, 3548, 3553, 3553, 3693, 3693, 3693, 3693], "q = (1/2, 1/2, 0)": [42, 42, 47, 48, 52, 52, 56, 56, 62, 62, 65, 65, 72, 72, 76, 76, 82, 82, 87, 87, 89, 89, 101, 101, 105, 105, 110, 110, 111, 111, 119, 119, 122, 122, 126, 126, 133, 134, 140, 140, 140, 140, 141, 141, 145, 145, 152, 152, 152, 152, 163, 163, 164, 164, 165, 165, 170, 170, 173, 173, 179, 179, 184, 184, 187, 187, 191, 191, 196, 196, 202, 202, 214, 214, 215, 215, 223, 223, 225, 225, 240, 240, 241, 241, 254, 254, 257, 257, 271, 271, 275, 275, 277, 277, 292, 293, 308, 308, 322, 322, 346, 346, 369, 369, 372, 372, 375, 375, 424, 425, 430, 430, 508, 508, 512, 512, 516, 516, 517, 517, 521, 521, 523, 523, 528, 528, 530, 530, 541, 541, 543, 543, 547, 547, 549, 549, 554, 554, 554, 554, 576, 576, 626, 626, 644, 644, 652, 653, 671, 671, 673, 673, 676, 676, 678, 678, 700, 700, 720, 720, 772, 772, 794, 794, 889, 889, 909, 909, 933, 933, 942, 942, 972, 972, 974, 974, 980, 980, 983, 983, 1404, 1404, 1407, 1407, 1414, 1414, 1417, 1417, 1610, 1610, 1618, 1618, 1649, 1649, 1650, 1650, 1662, 1662, 1706, 1706, 2218, 2218, 2225, 2225, 2252, 2252, 2260, 2260, 2288, 2288, 2293, 2293, 2302, 2303, 2308, 2308, 3320, 3320, 3339, 3339, 3373, 3373, 3390, 3390, 3509, 3509, 3513, 3513, 3541, 3541, 3545, 3545, 3550, 3550, 3552, 3552, 3692, 3692, 3694, 3695], "q = (1/2, 0, 0)": [42, 43, 44, 46, 48, 49, 49, 55, 55, 63, 65, 69, 70, 71, 73, 76, 83, 86, 86, 89, 91, 91, 98, 102, 104, 106, 107, 112, 114, 117, 118, 120, 121, 123, 125, 127, 133, 135, 136, 139, 139, 141, 144, 144, 147, 149, 149, 152, 152, 158, 160, 160, 161, 163, 164, 164, 169, 173, 175, 175, 179, 181, 182, 186, 190, 191, 193, 194, 194, 194, 194, 205, 206, 206, 212, 217, 221, 224, 224, 232, 234, 235, 237, 244, 259, 262, 264, 264, 268, 271, 273, 274, 275, 276, 287, 292, 302, 316, 318, 320, 344, 358, 362, 365, 371, 372, 377, 379, 423, 426, 429, 432, 508, 511, 511, 513, 516, 516, 516, 517, 521, 522, 524, 524, 528, 529, 529, 530, 539, 542, 543, 544, 547, 547, 548, 549, 552, 554, 555, 556, 574, 577, 620, 632, 639, 648, 653, 654, 670, 673, 673, 674, 674, 677, 678, 679, 701, 704, 711, 728, 772, 775, 776, 803, 888, 891, 905, 913, 933, 933, 938, 948, 972, 973, 974, 974, 977, 982, 984, 984, 1403, 1404, 1407, 1408, 1412, 1415, 1415, 1418, 1610, 1611, 1616, 1617, 1648, 1648, 1650, 1653, 1662, 1663, 1705, 1706, 2216, 2219, 2220, 2231, 2234, 2253, 2268, 2272, 2287, 2289, 2289, 2296, 2303, 2303, 2306, 2307, 3319, 3320, 3336, 3341, 3370, 3378, 3386, 3391, 3508, 3510, 3513, 3513, 3540, 3544, 3544, 3544, 3549, 3550, 3552, 3552, 3691, 3692, 3694, 3696]}, "dispersion_cm-1": {"(ζ, 0, 0)": {"ζ = 0": [0, 0, 0, 44, 49, 49, 53, 56, 57, 64, 64, 65, 67, 69, 75, 78, 79, "…", 3559, 3691, 3695, 3695, 3696], "ζ = 1/4*": [21, 25, 45, 47, 49, 56, 57, 57, 61, 65, 66, 67, 72, 75, 76, "…", 3555, 3692, 3693, 3694, 3695], "ζ = 1/2": [42, 43, 44, 46, 48, 49, 49, 55, 55, 63, 65, 69, 70, 71, 73, 76, "…", 3552, 3691, 3692, 3694, 3696]}, "(0, ζ, 0)": {"ζ = 0": [0, 0, 0, 45, 49, 49, 52, 56, 57, 63, 65, 67, 68, 69, 74, 75, 79, "…", 3552, 3691, 3691, 3695, 3696], "ζ = 1/4*": [14, 21, 28, 41, 45, 47, 49, 54, 63, 63, 64, 66, 69, 71, 74, "…", 3551, 3691, 3691, 3695, 3696], "ζ = 1/2": [28, 28, 36, 36, 46, 46, 50, 50, 64, 64, 65, 65, 71, 71, 76, 76, 81, 81, 88, 88, "…", 3549, 3691, 3691, 3695, 3696]}, "(0, 0, ζ)": {"ζ = 0": [0, 0, 0, 44, 49, 49, 52, 56, 57, 64, 64, 65, 67, 69, 75, 75, 79, "…", 3553, 3691, 3695, 3695, 3696], "ζ = 1/4*": [17, 21, 32, 43, 47, 49, 51, 55, 56, 62, 65, 67, 69, 70, 74, "…", 3552, 3692, 3694, 3695, 3696], "ζ = 1/2": [32, 32, 38, 38, 48, 48, 56, 56, 57, 57, 67, 67, 72, 72, 74, 74, 82, 82, 84, 84, 88, 88, 94, 94, 102, 102, 107, 107, 108, 108, "…", 3545, 3545, 3548, 3548, 3550, 3550, 3693, 3693, 3696, 3696]}}, "density_of_states": {"bin_width_cm-1": 200, "percent_of_modes": [29, 16, 14, 9, 7, 0, 0, 3, 5, 0, 0, 7, 0, 0, 0, 0, 3, 5, 2]}, "mean_frequency_cm-1": 911, "mean_frequency_by_element_cm-1": {"Mn": 169, "C": 841, "O": 385, "N": 579, "H": 1676}, "debye_temperature_of_the_mean_frequency_K": 1747, "widest_gap_cm-1": 1008, "branch_groups": [{"branches": 108, "range_cm-1": [0, 379], "kinetic_energy_percent": {"N": 40, "O": 30, "C": 12, "Mn": 11}}, {"branches": 4, "range_cm-1": [423, 434], "kinetic_energy_percent": {"H": 85, "O": 11}}, {"branches": 16, "range_cm-1": [507, 532], "kinetic_energy_percent": {"C": 68, "N": 26}}, {"branches": 12, "range_cm-1": [539, 556], "kinetic_energy_percent": {"C": 54, "H": 29, "N": 17}}, {"branches": 2, "range_cm-1": [574, 577], "kinetic_energy_percent": {"H": 86}}, {"branches": 2, "range_cm-1": [619, 633], "kinetic_energy_percent": {"H": 95}}, {"branches": 4, "range_cm-1": [639, 655], "kinetic_energy_percent": {"H": 91}}, {"branches": 8, "range_cm-1": [670, 680], "kinetic_energy_percent": {"C": 69, "N": 28}}, {"branches": 4, "range_cm-1": [696, 728], "kinetic_energy_percent": {"H": 89}}, {"branches": 4, "range_cm-1": [767, 803], "kinetic_energy_percent": {"H": 92}}, {"branches": 2, "range_cm-1": [888, 892], "kinetic_energy_percent": {"H": 97}}, {"branches": 2, "range_cm-1": [905, 913], "kinetic_energy_percent": {"H": 98}}, {"branches": 4, "range_cm-1": [933, 956], "kinetic_energy_percent": {"H": 92}}, {"branches": 8, "range_cm-1": [972, 986], "kinetic_energy_percent": {"N": 83, "C": 16}}, {"branches": 8, "range_cm-1": [1401, 1418], "kinetic_energy_percent": {"N": 99}}, {"branches": 4, "range_cm-1": [1608, 1622], "kinetic_energy_percent": {"H": 93}}, {"branches": 4, "range_cm-1": [1647, 1654], "kinetic_energy_percent": {"H": 93}}, {"branches": 2, "range_cm-1": [1660, 1667], "kinetic_energy_percent": {"H": 93}}, {"branches": 2, "range_cm-1": [1705, 1706], "kinetic_energy_percent": {"H": 94}}, {"branches": 8, "range_cm-1": [2206, 2276], "kinetic_energy_percent": {"C": 65, "N": 34}}, {"branches": 8, "range_cm-1": [2285, 2311], "kinetic_energy_percent": {"C": 67, "N": 33}}, {"branches": 2, "range_cm-1": [3319, 3320], "kinetic_energy_percent": {"H": 92}}, {"branches": 2, "range_cm-1": [3331, 3346], "kinetic_energy_percent": {"H": 96}}, {"branches": 4, "range_cm-1": [3370, 3414], "kinetic_energy_percent": {"H": 94}}, {"branches": 4, "range_cm-1": [3506, 3519], "kinetic_energy_percent": {"H": 95}}, {"branches": 8, "range_cm-1": [3540, 3559], "kinetic_energy_percent": {"H": 94}}, {"branches": 4, "range_cm-1": [3691, 3698], "kinetic_energy_percent": {"H": 94}}], "zero_point_energy_meV_per_atom": 169.4, "vibrational_free_energy_meV_per_atom": {"50 K": 169, "100 K": 167, "200 K": 158, "298 K": 144, "600 K": 73, "1000 K": -65}, "vibrational_entropy_J_per_K_mol_atoms": {"50 K": 1.8, "100 K": 5.3, "200 K": 11.6, "298 K": 16.7, "600 K": 27.9, "1000 K": 37.8}, "isochoric_heat_capacity_J_per_K_mol_atoms": {"50 K": 3.3, "100 K": 7.0, "200 K": 11.3, "298 K": 14.0, "600 K": 18.0, "1000 K": 20.6}, "isochoric_specific_heat_at_298_K_J_per_g_K": 1.16, "mean_on_site_force_constant_N_per_m": {"Mn": 126, "C": 938, "O": 562, "N": 620, "H": 267}, "rms_displacement_along_one_axis_at_298_K_Å": null, "rms_displacement_along_one_axis_at_0_K_Å": null, "rms_displacement_by_axis_at_298_K_Å": null}, "ground_state": {"method": "r²SCAN+rVV10", "program": "dft", "energy_above_hull_meV_per_atom": 230, "magnetic_order": "antiferromagnetic"}, "notes_on_the_results": {"notes": ["The mode of 28 cm⁻¹ at q = (0, 1/2, 0) is within the calculation's noise of zero, and so might be imaginary.", "The optical frequencies at Γ are without the shift of the longitudinal modes, which takes none above the highest.", "The zone's boundary is listed only where a wave doubles the cell. The softest mode there has 36% of its kinetic energy on N, 23% on Mn, 21% on O and 18% on C, and moves the atoms mostly along a.", "A mode at Γ or on the zone's boundary is too soft, beside the calculation's noise, to be sure of its frequency or that it's real, so the displacements are unsettled and may be far off, and the sums at 50 to 200 K are less sure than the rest.", "The forces are those of its calculated antiferromagnetic order at 0 K.", "The remaining notes are on the crystal's structure and ground state.", "The crystal's relaxation moved far from the starting structure.", "Its volume ends 8% smaller than in the measured structure from which it began. The calculation leaves out thermal and zero-point expansion."]}, "run_times": {"this_property": ["r²SCAN+rVV10 single point, 1081 runs (spin-polarised): from 74 s (160 atoms, 16 k-points) to 19 min (320 atoms, 2×2×2 k-mesh) on 16 vCPUs, summing to 104 h.", "PBEsol+U single point (160 atoms, 6 k-points, spin-polarised): 27 s on 16 vCPUs (AMD EPYC).", "PBEsol+U relaxation, 2 runs (160 atoms, spin-polarised): 69 s (3×3×3 k-mesh, 2 steps) and 4.5 min (6 k-points, 11 steps) on 16 vCPUs.", "PBEsol+U single point with band energies, 2 runs (160 atoms, 3×3×3 k-mesh, spin-polarised): 3.3 min (bands at 40 k-points) and 5.8 min (bands at 41 k-points) on 16 vCPUs (AMD EPYC).", "PBEsol+U DFPT permittivity and Born charges with their ground state (160 atoms, 6 k-points, further k-points of its own for the field's response, spin-polarised): 2.3 min on 16 vCPUs (AMD EPYC).", "phonopy, phonon spectrum and thermal properties from given force constants (80 atoms): 29 s on 4 vCPUs (AMD EPYC).", "phonopy, phonon density of states from given force constants (80 atoms): 8 s on 4 vCPUs (AMD EPYC).", "phonopy, phonon dispersion from given force constants (80 atoms): 4 s on 4 vCPUs (AMD EPYC).", "Together these used 1669 vCPU-hours."]}}